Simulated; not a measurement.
{"formula": "SrYb(CN2)Br2", "space_group": "Cm", "property": "relaxed structure and formation energy", "method": {"name": "r²SCAN", "program": "our DFT code", "known_error": "On compounds other than oxides and halides in our tests, it missed measured formation enthalpies by 0.06 eV per atom and volumes by 1.6% on average. Its competing phases and elements may have used any of our builds. Put on one zero, their energies agreed within 0.13 meV per atom in nine of ten, but about one magnetic run in fifty ended in another state."}, "notes": ["A learned potential took the relaxation's first steps, and DFT finished it. No distortion of lower symmetry was looked for, except any that an order of spins or orbitals brings, so the crystal may be unstable against one.", "The values with spin–orbit coupling rest on a further run, with no atom moved. All the others leave it out. In our tests on six compounds, our DFT code and VASP differed by 0.01 eV per atom on average in the coupling's effect on the formation energy.", "The hull is built from a list of measured and predicted phases of these elements, in the same method. Most of those were relaxed by a learned potential and then loosely by DFT, which in a few left the potential's cell as it was.", "A label such as N1 counts that element's sites, in the structure's order.", "Our list of phases has no other structure of this formula, so none was compared.", "r²SCAN binds trivalent Yb too weakly, by about 0.6 eV for each Yb atom beyond its usual error, and divalent YbCl₂ by 0.4, in our tests against measurement.", "With spin–orbit coupling a gap in r²SCAN is usually too narrow, so it needn't be nearer the real one than the gap without."], "values": {"formation_energy_eV_per_atom": -1.556, "energy_above_hull_meV_per_atom": 34, "cohesive_energy_eV_per_atom": 4.94, "band_gap_eV": 0.87, "gap_is_direct": false, "least_direct_gap_eV": 0.93, "density_g_per_cm3": 5.1, "volume_Å3_per_atom": 21.43, "magnetic_order": "none", "formation_energy_with_spin_orbit_eV_per_atom": -1.538, "band_gap_with_spin_orbit_eV": 0.41, "least_direct_gap_with_spin_orbit_eV": 0.45, "dimensions_of_bonding": 3, "is_polar": true, "nearest_neighbours_Å": {"C–N": 1.23, "Yb–N": 2.48, "Sr–N": 2.6, "Yb–Br": 3.02, "Sr–Br": 3.08}, "neighbours": {"Sr": "3 N (2 at 2.60 and 1 at 2.66 Å) and 4 Br (3 at 3.08 and 1 at 3.27 Å)", "Yb": "3 N (1 at 2.48 and 2 at 2.51 Å) and 4 Br (2 at 3.02, 1 at 3.06 and 1 at 3.15 Å)", "C": "2 N at 1.23 Å (180° apart)", "N1": "1 C at 1.23 Å, 1 Yb at 2.48 Å and 2 Sr at 2.60 Å", "N2": "1 C at 1.23 Å, 2 Yb at 2.51 Å and 1 Sr at 2.66 Å", "Br1": "3 Yb (2 at 3.02 and 1 at 3.06 Å) and 1 Sr at 3.27 Å", "Br2": "3 Sr at 3.08 Å and 1 Yb at 3.15 Å"}, "shortest_distances_of_other_pairs_Å": {"Yb–C": 3.22, "Sr–C": 3.33, "Sr–Yb": 3.87}, "lowest_mixture_of_other_formulas": [{"formula": "YbCN2", "space_group": "R-3m", "share_of_atoms": 0.571, "formation_energy_eV_per_atom": -0.968, "structure_is_by_analogy": true}, {"formula": "SrBr2", "space_group": "Pnma", "share_of_atoms": 0.429, "formation_energy_eV_per_atom": -2.42, "structure_is_from": "the Materials Project"}], "energy_above_that_mixture_meV_per_atom": 34}, "structure": {"cell": {"a": 9.752, "b": 4.179, "c": 7.426, "beta": 97.51}, "sites": [["Sr", "2a", 0, 0, 0], ["Yb", "2a", 0.3663, 0, 0.5738], ["C", "2a", 0.6806, 0, 0.7728], ["N", "2a", 0.5643, 0, 0.8198], ["N", "2a", 0.7969, 0, 0.7245], ["Br", "2a", 0.0548, 0, 0.4437], ["Br", "2a", 0.3102, 0, 0.1469]], "relaxed_in": "r²SCAN", "before_relaxation": {"source": "a calculated one from the Open Quantum Materials Database", "space_group": "Cm", "cell": {"a": 9.754, "b": 4.186, "c": 7.368, "beta": 97.6}, "sites": [["Sr", "2a", 0, 0, 0], ["Yb", "2a", 0.3657, 0, 0.5742], ["C", "2a", 0.6796, 0, 0.7699], ["N", "2a", 0.5625, 0, 0.8173], ["N", "2a", 0.7963, 0, 0.7203], ["Br", "2a", 0.0526, 0, 0.4415], ["Br", "2a", 0.309, 0, 0.1445]]}}, "notes_on_the_results": {"notes": ["Through its 3 N and 4 Br, Sr shares edges with 2 Sr and 5 Yb, and corners with 4 Sr. Through its 3 N and 4 Br, Yb shares edges with 5 Sr and 2 Yb, and corners with 4 Yb. That count leaves out C.", "The formation energy is relative to fcc Sr (ferromagnetic in r²SCAN, unlike the real metal; the moments lower that metal by about 8 meV per Sr atom), fcc Yb, graphite, N₂ molecules and solid Br₂.", "No moments survive from a start with parallel spins.", "The band gap is indirect, from the zone-boundary point k = (1, 0, 0) to Γ. The least direct gap lies at Γ. r²SCAN puts ytterbium's filled 4f states too high, so the real gap may be much wider than r²SCAN's. Here k is in the reciprocal axes of the conventional cell."]}, "run_times": {"relaxation_and_ground_state": ["The learned potential PET-MAD, first guess at the structure, which DFT may not use (7 atoms): 11 s on 4 vCPUs (Intel Xeon).", "Our DFT code, r²SCAN single point, 4 runs (7 atoms): from 14 s (100 k-points) to 25 s (288 k-points) on 4 vCPUs (Intel Xeon), summing to 70 s.", "Our DFT code, r²SCAN relaxation (7 atoms, 120 k-points, 6 steps): 30 s on 4 vCPUs (Intel Xeon).", "Our DFT code, r²SCAN single point with band energies (7 atoms, 180 k-points, bands at 234 k-points): 14 s on 16 vCPUs (Intel Xeon).", "Our DFT code, r²SCAN single point with band energies (7 atoms, 180 k-points, bands at 16 k-points): 16 s on 4 vCPUs (Intel Xeon).", "Our DFT code, r²SCAN+SOC single point with band energies, 2 runs (7 atoms, 100 k-points): 16 s (bands at 10 k-points) and 23 s (with a search for the band edges over many further k-points) on 16 vCPUs.", "Together these used 23 vCPU-minutes."]}}